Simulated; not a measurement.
{"material": "amorphous SiO₂/largely crystalline HfO₂ with an oxide layer of 75% Lu and 25% Sc", "family": "dipole layers between amorphous silica and largely crystalline hafnia", "design": {"dopant": "Sc", "codopant": "Lu", "share": 75}, "added_cations_1e14_per_cm2": {"Lu": 5.44, "Sc": 1.81}, "method": "Learned potentials made this structure. NEP89 quenched the two films, and PET-MAD relaxed them, and then, with every mass set to 25 u, melted the middle of the stack at 5000 K, held it at 3200 K for 4.5 ps, cooled it to 1400 K in 9 ps and then to 100 K, and relaxed it. r²SCAN at 500 eV (PAW, Γ point, dipole correction) then relaxed it for up to 12 steps, towards 0.12 eV/Å. Atoms tagged 0 stayed where the potentials put them, and those tagged 2 moved as one body. The undoped stacks' and crystalline oxides' values were calculated beforehand in the DFT code, with the same PAW files. A threshold shift is the vacuum step of a blank, which is the same stack with a layer of HfO₂, less this stack's.", "check_against_measurements": "This method missed its check: for six elements, differences between mean shifts were 0.32 V off, where 0.25 was allowed and predicting no change gives 0.44. That supports a large change's direction, and not its size. The other quantities are unchecked. No measured shift was compared for Lu. Measured with Sc alone, in other stacks: −0.05 V for a whole film of its oxide, with fixed charge taken out (Adachi et al., ECS Transactions 11(4), 157, 2007).", "limits": "There is no silicon channel, gate metal or fixed charge, and the layer was put at the interface by hand. The potentials have no explicit long-range electrostatics. PET-MAD's energies favour large dipoles more than r²SCAN's do, so it probably exaggerates differences between layers. The slab's free faces can set its gap. The melt's height is fixed by an assumed volume for each oxide, which the added thickness mostly repeats.", "note": "This is one small glass. Its step scatters from glass to glass by 0.6 to 1.2 V, depending on the layer, so only the mean of many is a prediction. A state's shares are as the DFT code divides it among the atoms, and another division would give other shares.", "zero_of_the_shifts": "The blank only adds HfO₂ to HfO₂, which should shift nothing, yet its vacuum step lies 0.26 ± 0.05 V from that of the stack with no layer, for an unknown cause. So the zero of these shifts is unsure by about that much, and those from the blank were mostly more negative than the measured ones. This layer's mean shift is negative from the blank and positive from the stack with no layer, so the calculation doesn't show which way it moves a threshold.", "threshold_shift_of_all_cells_V": {"mean": -0.256, "standard_error": 0.078, "cells": 124, "mean_from_the_stack_with_no_layer": 0.012}, "r2SCAN": {"vacuum_step_hafnia_less_silica_eV": -0.706, "slab_gap_eV": 4.345, "highest_filled_state_shares": {"O": 0.87, "Si": 0.01, "Hf": 0.0, "Lu": 0.11, "Sc": 0.0}, "lowest_empty_state_shares": {"O": 0.39, "Si": 0.0, "Hf": 0.61, "Lu": 0.0, "Sc": 0.0}, "threshold_shift_V": -1.149, "largest_force_left_eV_per_angstrom": 0.087, "dopants": {"Lu": {"effective_coordination_number": 5.13, "oxygen_bond_angstrom": 2.196, "share_of_its_oxygens_on_Si": 0.34, "share_of_its_oxygens_on_Hf": 0.62}, "Sc": {"effective_coordination_number": 4.18, "oxygen_bond_angstrom": 2.014, "share_of_its_oxygens_on_Si": 0.5, "share_of_its_oxygens_on_Hf": 0.25}}, "Si_O_Si_bridges": 42, "oxygens_on_one_Si": 12, "O_O_bonds": 0}, "structure_from_the_learned_potentials": {"cell_angstrom": [10.5, 10.5, 29.0], "elements": "O O O O O O O O O O Si O O Si O Si O Si Si Si O O Si O Si Si O O O O O O O O O Si Si Si Si O O O O Si Si Si Si O O O O O O Si O Si Si Si O Si Si O O O Si O O O O O O O Hf O O Hf O O O Hf Hf O Hf O Hf Hf Hf Hf O Hf O O Hf O O O Hf Hf Hf O O O O O O O O O O O O Hf Hf O Hf Hf O O O Hf O O Hf O O O O O Hf O O O O O O Hf O O Hf O O O O Hf O O O Lu O O Lu O Lu O O O Lu Sc O Lu O Lu Sc O", "tags": "00000010100110011001011100111000000101111111001101010010101110101011111111121122221111221121212211222221111222121122121111112121212212212211222211111111111111111111", "positions_angstrom": [[5.554, 1.892, 6.339], [6.562, 4.452, 5.831], [10.26, 9.547, 7.777], [0.335, 1.472, 8.895], [4.855, 10.169, 7.704], [3.696, 0.195, 5.363], [3.706, 2.383, 12.45], [0.95, 10.071, 5.45], [2.138, 8.406, 12.341], [6.982, 8.707, 7.805], [5.445, 3.518, 6.634], [6.536, 6.246, 13.284], [4.825, 0.74, 10.874], [2.313, 3.588, 6.267], [0.058, 5.784, 8.042], [3.506, 7.476, 9.737], [2.859, 4.83, 12.665], [0.138, 5.9, 6.428], [1.889, 1.726, 8.499], [6.861, 9.548, 15.459], [4.656, 7.613, 8.609], [2.192, 6.656, 9.284], [3.698, 7.868, 12.609], [7.952, 3.605, 9.667], [2.177, 0.62, 5.823], [10.296, 10.442, 9.105], [8.666, 6.632, 15.002], [2.305, 0.396, 11.842], [6.495, 3.305, 12.06], [8.821, 9.131, 5.746], [3.919, 3.954, 6.176], [5.776, 3.847, 8.223], [0.394, 7.495, 6.078], [2.238, 0.575, 7.432], [6.264, 9.827, 5.563], [5.646, 9.965, 11.398], [7.304, 8.705, 6.191], [3.423, 1.428, 11.213], [0.775, 5.86, 9.517], [0.408, 5.693, 12.81], [8.897, 0.101, 9.996], [6.232, 5.415, 10.294], [3.097, 9.039, 10.037], [1.376, 4.488, 12.17], [7.601, 5.665, 6.274], [6.919, 4.729, 9.027], [8.544, 0.484, 11.543], [4.765, 9.131, 12.477], [7.612, 5.646, 7.896], [4.025, 6.953, 11.219], [9.173, 5.46, 5.827], [8.722, 2.138, 11.727], [2.057, 3.175, 7.815], [10.387, 9.056, 6.234], [0.647, 9.612, 10.234], [5.102, 0.3, 6.22], [7.719, 7.137, 13.777], [5.566, 8.991, 8.569], [1.16, 4.587, 10.508], [1.958, 9.477, 11.126], [7.894, 3.514, 11.281], [7.103, 7.134, 5.736], [8.842, 7.368, 12.569], [1.957, 2.213, 5.401], [9.623, 6.131, 11.891], [1.336, 4.87, 5.917], [6.033, 9.15, 10.092], [8.745, 4.762, 11.88], [5.008, 3.984, 14.35], [10.159, 6.628, 10.434], [2.816, 1.864, 9.799], [7.006, 0.124, 11.98], [1.429, 3.639, 17.221], [2.14, 3.198, 15.391], [6.99, 9.398, 18.859], [1.445, 7.338, 22.104], [3.33, 7.19, 18.04], [6.641, 4.09, 17.855], [8.445, 5.973, 23.58], [10.195, 4.673, 23.209], [4.947, 2.089, 22.108], [4.947, 5.97, 23.577], [10.185, 5.711, 19.562], [3.401, 1.788, 17.736], [10.39, 0.838, 19.407], [10.393, 6.313, 15.968], [6.693, 9.922, 23.206], [6.698, 4.677, 23.207], [9.841, 9.616, 18.48], [6.538, 0.66, 19.54], [6.694, 8.449, 21.815], [1.548, 1.912, 20.034], [1.444, 2.087, 22.109], [1.434, 7.075, 19.937], [1.444, 8.778, 23.63], [8.443, 0.72, 23.584], [4.553, 0.464, 16.506], [8.424, 8.281, 18.16], [10.193, 9.924, 23.208], [3.196, 3.199, 21.823], [10.195, 3.199, 21.821], [8.442, 8.779, 23.627], [4.948, 3.53, 23.634], [8.534, 2.551, 15.157], [1.527, 9.966, 19.49], [3.38, 9.716, 17.601], [4.987, 7.104, 19.998], [4.942, 0.72, 23.579], [10.195, 8.449, 21.817], [3.195, 8.45, 21.817], [1.69, 5.591, 16.114], [8.444, 7.337, 22.102], [5.018, 8.331, 18.395], [8.292, 9.441, 16.265], [4.944, 7.338, 22.103], [3.196, 4.673, 23.21], [3.857, 1.051, 14.795], [1.446, 5.969, 23.578], [5.614, 9.092, 16.431], [6.785, 5.582, 19.412], [10.076, 6.933, 17.875], [6.69, 6.991, 17.956], [3.157, 5.753, 19.414], [10.04, 4.475, 16.852], [8.446, 3.53, 23.634], [8.402, 1.527, 19.768], [10.192, 5.921, 21.622], [3.401, 4.413, 17.702], [8.445, 2.087, 22.109], [4.923, 1.967, 19.983], [1.444, 3.527, 23.637], [3.188, 0.672, 21.623], [0.541, 0.874, 14.663], [3.195, 5.922, 21.623], [10.191, 0.671, 21.624], [3.124, 0.601, 19.455], [4.945, 8.778, 23.63], [6.692, 0.672, 21.623], [4.903, 3.225, 18.309], [4.785, 9.913, 19.695], [1.442, 0.719, 23.582], [6.697, 5.922, 21.62], [6.698, 3.2, 21.82], [3.194, 9.925, 23.208], [8.485, 7.147, 19.94], [6.028, 1.43, 17.668], [8.589, 4.564, 19.414], [5.58, 2.15, 13.725], [0.013, 2.102, 17.819], [6.345, 0.522, 15.06], [8.524, 3.058, 17.241], [9.437, 0.039, 12.808], [5.225, 5.116, 12.201], [7.24, 8.664, 14.144], [0.853, 3.069, 12.795], [1.332, 4.645, 19.102], [1.47, 8.422, 18.066], [9.713, 2.107, 13.734], [0.586, 8.248, 15.857], [3.301, 5.097, 14.808], [3.858, 6.986, 13.892], [9.931, 9.599, 14.774], [2.202, 1.838, 14.002], [4.937, 4.634, 19.749]]}, "structure_after_r2SCAN": {"cell_angstrom": [10.5, 10.5, 29.0], "elements": "O O O O O O O O O O Si O O Si O Si O Si Si Si O O Si O Si Si O O O O O O O O O Si Si Si Si O O O O Si Si Si Si O O O O O O Si O Si Si Si O Si Si O O O Si O O O O O O O Hf O O Hf O O O Hf Hf O Hf O Hf Hf Hf Hf O Hf O O Hf O O O Hf Hf Hf O O O O O O O O O O O O Hf Hf O Hf Hf O O O Hf O O Hf O O O O O Hf O O O O O O Hf O O Hf O O O O Hf O O O Lu O O Lu O Lu O O O Lu Sc O Lu O Lu Sc O", "tags": "00000010100110011001011100111000000101111111001101010010101110101011111111121122221111221121212211222221111222121122121111112121212212212211222211111111111111111111", "positions_angstrom": [[5.554, 1.892, 6.339], [6.562, 4.452, 5.831], [10.26, 9.547, 7.777], [0.335, 1.472, 8.895], [4.855, 10.169, 7.704], [3.696, 0.195, 5.363], [3.709, 2.737, 12.179], [0.95, 10.071, 5.45], [2.187, 8.578, 12.351], [6.982, 8.707, 7.805], [5.445, 3.518, 6.634], [6.549, 6.263, 13.239], [4.957, 0.919, 11.049], [2.313, 3.588, 6.267], [0.058, 5.784, 8.042], [3.502, 7.584, 9.74], [2.935, 5.122, 12.749], [0.138, 5.9, 6.428], [1.889, 1.726, 8.499], [7.048, 9.807, 15.102], [4.656, 7.613, 8.609], [2.176, 6.834, 9.219], [3.739, 8.007, 12.627], [8.03, 3.658, 9.586], [2.177, 0.62, 5.823], [10.296, 10.442, 9.105], [8.731, 6.842, 14.855], [2.375, 0.566, 11.79], [6.601, 3.416, 11.886], [8.821, 9.131, 5.746], [3.919, 3.954, 6.176], [5.776, 3.847, 8.223], [0.394, 7.495, 6.078], [2.238, 0.575, 7.432], [6.264, 9.827, 5.563], [5.724, 10.049, 11.402], [7.304, 8.705, 6.191], [3.493, 1.573, 11.133], [0.806, 5.983, 9.487], [0.427, 5.949, 12.791], [8.894, 0.108, 9.946], [6.242, 5.487, 10.242], [3.152, 9.168, 10.022], [1.483, 4.778, 12.202], [7.601, 5.665, 6.274], [6.919, 4.729, 9.027], [8.63, 0.543, 11.488], [4.806, 9.249, 12.448], [7.612, 5.646, 7.896], [4.017, 7.075, 11.228], [9.173, 5.46, 5.827], [8.821, 2.197, 11.632], [2.057, 3.175, 7.815], [10.387, 9.056, 6.234], [0.69, 9.688, 10.249], [5.102, 0.3, 6.22], [7.705, 7.237, 13.651], [5.566, 8.991, 8.569], [1.285, 4.798, 10.535], [2.026, 9.622, 11.116], [8.029, 3.586, 11.191], [7.103, 7.134, 5.736], [8.743, 7.45, 12.378], [1.957, 2.213, 5.401], [9.639, 6.257, 11.809], [1.336, 4.87, 5.917], [6.023, 9.252, 10.071], [8.894, 4.809, 11.798], [5.14, 3.997, 14.189], [10.174, 6.754, 10.362], [2.964, 1.817, 9.663], [7.116, 0.171, 11.934], [1.648, 3.946, 17.035], [2.441, 3.422, 15.29], [7.331, 9.789, 18.51], [1.754, 7.766, 21.689], [3.644, 7.549, 17.626], [6.925, 4.534, 17.512], [8.754, 6.401, 23.164], [10.504, 5.102, 22.793], [5.256, 2.517, 21.692], [5.256, 6.398, 23.161], [10.442, 6.038, 19.122], [3.725, 2.169, 17.398], [10.686, 1.153, 19.014], [10.569, 6.547, 15.642], [7.002, 10.35, 22.791], [7.007, 5.105, 22.792], [10.165, 10.006, 17.937], [6.835, 1.048, 19.135], [7.003, 8.878, 21.399], [1.841, 2.3, 19.594], [1.753, 2.516, 21.693], [1.734, 7.463, 19.516], [1.753, 9.206, 23.214], [8.752, 1.148, 23.168], [4.788, 0.832, 16.183], [8.701, 8.638, 17.764], [10.502, 10.352, 22.792], [3.505, 3.627, 21.407], [10.504, 3.628, 21.405], [8.751, 9.207, 23.211], [5.258, 3.958, 23.218], [8.844, 2.965, 15.032], [1.802, 10.315, 19.153], [3.608, 10.103, 17.264], [5.292, 7.481, 19.608], [5.251, 1.148, 23.163], [10.504, 8.877, 21.402], [3.504, 8.879, 21.401], [1.809, 5.747, 15.832], [8.754, 7.766, 21.686], [5.295, 8.715, 18.028], [8.504, 9.689, 15.835], [5.253, 7.766, 21.687], [3.505, 5.102, 22.794], [3.996, 1.154, 14.453], [1.755, 6.397, 23.162], [5.84, 9.479, 16.149], [7.049, 5.994, 19.058], [10.354, 7.331, 17.512], [6.967, 7.392, 17.572], [3.454, 6.151, 19.042], [10.246, 4.889, 16.911], [8.755, 3.959, 23.218], [8.701, 1.936, 19.286], [10.501, 6.349, 21.206], [3.74, 4.829, 17.271], [8.754, 2.515, 21.693], [5.228, 2.36, 19.592], [1.754, 3.955, 23.221], [3.497, 1.1, 21.207], [0.744, 1.186, 14.507], [3.504, 6.351, 21.207], [10.5, 1.099, 21.208], [3.399, 0.968, 19.085], [5.254, 9.206, 23.215], [7.001, 1.1, 21.207], [5.214, 3.621, 17.939], [5.093, 10.312, 19.294], [1.751, 1.147, 23.166], [7.006, 6.35, 21.204], [7.007, 3.628, 21.404], [3.503, 10.353, 22.792], [8.791, 7.542, 19.535], [6.358, 1.848, 17.283], [8.809, 4.943, 19.221], [5.646, 2.215, 13.364], [0.297, 2.409, 17.451], [6.604, 0.8, 14.698], [8.748, 3.36, 17.102], [9.588, 0.128, 12.701], [5.227, 5.167, 12.114], [7.126, 8.739, 13.914], [0.939, 3.346, 12.754], [1.698, 5.002, 18.846], [1.743, 8.768, 17.686], [9.857, 2.344, 13.593], [0.891, 8.4, 15.49], [3.685, 5.337, 14.946], [3.957, 7.239, 13.964], [10.285, 9.87, 14.592], [2.373, 2.178, 13.862], [5.208, 5.013, 19.387]]}, "run_times": ["melt and quench of 2 cells with the learned potential PET-MAD, 64 runs (164 atoms): 2,024 to 5,140 s each on 4 vCPUs (AMD EPYC, Intel Xeon).", "r²SCAN relaxation, 128 runs (164 atoms): 130 to 1,020 s each on 16 vCPUs (AMD EPYC, Intel Xeon).", "HSE06 single point, 4 runs (164 atoms): 425 to 596 s each on 16 vCPUs (AMD EPYC)."]}